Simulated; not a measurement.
{"material": "amorphous Y₀.₈Zn₀.₂O₁.₄ on GaN", "family": "amorphous insulators on GaN and silicon carbide", "design": {"channel": "GaN", "host": "Y", "guest": "Zn", "share": 0.2, "nitrogen": 0}, "what": "one periodic stack of amorphous Y₀.₈Zn₀.₂O₁.₄ and GaN(0001), with two interfaces", "formula": "Ga120Y36Zn9H18N120O72", "method": "Quenched from the melt with the learned potential PET-MAD, and partly relaxed in r²SCAN with the channel's inner planes held. The barriers use this stack's line-up, HSE06 edges for the channel, and dielectric-dependent PBE0 edges for the vibrating glass. The channel is two mirrored halves, whose backs are capped with hydrogen and face each other across a gap.", "check_against_measurements": {"summary": "Barriers for holes were compared with 18 photoemission values from three groups, mostly of simple oxides on GaN. A change of insulator within one group's values was 0.63 eV off, against 1.03 eV for predicting no change, but among the metal oxides alone it was hardly better than predicting no change. Barriers for electrons failed the same check (1.6 eV off, no better than no change), and oxynitrides, the interface's own dipole and the other properties are unchecked.", "properties": {"barrier for holes": {"bar": "missed, with an error in a change of 0.63 eV, where 0.5 was allowed and predicting no change gives 1.03", "least_change_taken_as_resolved": "0.65 eV"}}, "failed": {"barrier for electrons": "an error in a change of 1.63 eV, against a bar of 0.50 and 1.60 for predicting no change"}}, "known_limit": "Against 12 measured cases on GaN and SiC, ten of this method's conduction edges were within about 0.8 eV, as often high as low. MgO's was about 3 eV too low, and that of an oxide of Al and Ti 1.5 eV too high. So a change in the barrier for electrons between insulators was no better than predicting none.", "caveats": ["By our own rule, a cell is partly crystallised if its cations' strongest Bragg peak is over half a perfect crystal's. Glassy ones have 0.15 to 0.4 of it, and some lie between.", "The hybrid's gaps of these glasses can miss those of real films by about 2 eV either way. Silica's is 9.9 eV against a measured 8.9 (Afanas'ev and Stesmans, 2000), and MgO's barriers on GaN are 2.3 eV for holes and 0.1 for electrons, against a measured 1.2 and 2.8 (Supardan and colleagues, 2019)."], "quench_ps": 13.8, "partly_crystallised": false, "strongest_bragg_peak_of_the_cations": 0.234, "barriers_ev": {"electrons": 1.128, "holes": 1.051}, "r2scan_gap_at_one_k_point_ev": 1.619, "largest_force_left_ev_angstrom": 0.088, "structure_from_learned_potential": {"lattice_angstrom": [[9.567, 5.524, 0.0], [-9.567, 5.524, 0.0], [0.0, 0.0, 46.703]], "sites_fractional": [["Ga", 0.997, 0.5048, 0.6032], ["Ga", 0.1667, 0.8359, 0.5989], ["Ga", 0.9994, 0.9996, 0.5977], ["Ga", 0.1643, 0.3362, 0.6017], ["Ga", 0.3342, 0.6683, 0.6015], ["Ga", 0.3359, 0.1709, 0.6014], ["Ga", 0.5034, 0.5033, 0.6028], ["Ga", 0.6674, 0.8392, 0.6003], ["Ga", 0.4985, 0.0025, 0.5993], ["Ga", 0.6687, 0.3313, 0.6004], ["Ga", 0.827, 0.6629, 0.6014], ["Ga", 0.8361, 0.1679, 0.6032], ["N", 0.1671, 0.6676, 0.5876], ["N", 0.332, 0.0044, 0.5863], ["N", 0.1685, 0.1709, 0.5873], ["N", 0.3354, 0.5014, 0.5883], ["N", 0.4984, 0.8346, 0.5868], ["N", 0.5021, 0.3367, 0.5881], ["N", 0.6645, 0.6692, 0.5876], ["N", 0.834, 0.0039, 0.5865], ["N", 0.6698, 0.1657, 0.587], ["N", 0.8319, 0.5, 0.5869], ["N", 0.9959, 0.8287, 0.5865], ["N", 0.9982, 0.3372, 0.5885], ["Ga", 0.1666, 0.6658, 0.5456], ["Ga", 0.3333, 0.001, 0.5448], ["Ga", 0.1677, 0.168, 0.5453], ["Ga", 0.3338, 0.5, 0.5459], ["Ga", 0.4996, 0.8331, 0.5452], ["Ga", 0.5005, 0.3342, 0.5457], ["Ga", 0.6662, 0.6667, 0.5456], ["Ga", 0.8329, 0.001, 0.545], ["Ga", 0.6679, 0.1667, 0.5453], ["Ga", 0.8337, 0.5001, 0.5455], ["Ga", 0.999, 0.8317, 0.5448], ["Ga", 0.9991, 0.3337, 0.5462], ["N", 0.0, 0.5, 0.5315], ["N", 0.1667, 0.8333, 0.5315], ["N", 0.0, 0.0, 0.5315], ["N", 0.1667, 0.3333, 0.5315], ["N", 0.3333, 0.6667, 0.5315], ["N", 0.3333, 0.1667, 0.5315], ["N", 0.5, 0.5, 0.5315], ["N", 0.6667, 0.8333, 0.5315], ["N", 0.5, 0.0, 0.5315], ["N", 0.6667, 0.3333, 0.5315], ["N", 0.8333, 0.6667, 0.5315], ["N", 0.8333, 0.1667, 0.5315], ["Ga", 0.0, 0.5, 0.4895], ["Ga", 0.1667, 0.8333, 0.4895], ["Ga", 0.0, 0.0, 0.4895], ["Ga", 0.1667, 0.3333, 0.4895], ["Ga", 0.3333, 0.6667, 0.4895], ["Ga", 0.3333, 0.1667, 0.4895], ["Ga", 0.5, 0.5, 0.4895], ["Ga", 0.6667, 0.8333, 0.4895], ["Ga", 0.5, 0.0, 0.4895], ["Ga", 0.6667, 0.3333, 0.4895], ["Ga", 0.8333, 0.6667, 0.4895], ["Ga", 0.8333, 0.1667, 0.4895], ["N", 0.1667, 0.6667, 0.4758], ["N", 0.3333, 1.0, 0.4758], ["N", 0.1667, 0.1667, 0.4758], ["N", 0.3333, 0.5, 0.4758], ["N", 0.5, 0.8333, 0.4758], ["N", 0.5, 0.3333, 0.4758], ["N", 0.6667, 0.6667, 0.4758], ["N", 0.8333, 1.0, 0.4758], ["N", 0.6667, 0.1667, 0.4758], ["N", 0.8333, 0.5, 0.4758], ["N", 0.0, 0.8333, 0.4758], ["N", 1.0, 0.3333, 0.4758], ["Ga", 0.1667, 0.6667, 0.4339], ["Ga", 0.3333, 1.0, 0.4339], ["Ga", 0.1667, 0.1667, 0.4339], ["Ga", 0.3333, 0.5, 0.4339], ["Ga", 0.5, 0.8333, 0.4339], ["Ga", 0.5, 0.3333, 0.4339], ["Ga", 0.6667, 0.6667, 0.4339], ["Ga", 0.8333, 1.0, 0.4339], ["Ga", 0.6667, 0.1667, 0.4339], ["Ga", 0.8333, 0.5, 0.4339], ["Ga", 0.0, 0.8333, 0.4339], ["Ga", 1.0, 0.3333, 0.4339], ["N", 0.0, 0.5, 0.4202], ["N", 0.1667, 0.8333, 0.4202], ["N", 0.0, 0.0, 0.4202], ["N", 0.1667, 0.3333, 0.4202], ["N", 0.3333, 0.6667, 0.4202], ["N", 0.3333, 0.1667, 0.4202], ["N", 0.5, 0.5, 0.4202], ["N", 0.6667, 0.8333, 0.4202], ["N", 0.5, 0.0, 0.4202], ["N", 0.6667, 0.3333, 0.4202], ["N", 0.8333, 0.6667, 0.4202], ["N", 0.8333, 0.1667, 0.4202], ["Ga", 0.0, 0.5, 0.3783], ["Ga", 0.1667, 0.8333, 0.3783], ["Ga", 0.0, 0.0, 0.3783], ["Ga", 0.1667, 0.3333, 0.3783], ["Ga", 0.3333, 0.6667, 0.3783], ["Ga", 0.3333, 0.1667, 0.3783], ["Ga", 0.5, 0.5, 0.3783], ["Ga", 0.6667, 0.8333, 0.3783], ["Ga", 0.5, 0.0, 0.3783], ["Ga", 0.6667, 0.3333, 0.3783], ["Ga", 0.8333, 0.6667, 0.3783], ["Ga", 0.8333, 0.1667, 0.3783], ["N", 0.1667, 0.6667, 0.3646], ["N", 0.3333, 1.0, 0.3646], ["N", 0.1667, 0.1667, 0.3646], ["N", 0.3333, 0.5, 0.3646], ["N", 0.5, 0.8333, 0.3646], ["N", 0.5, 0.3333, 0.3646], ["N", 0.6667, 0.6667, 0.3646], ["N", 0.8333, 1.0, 0.3646], ["N", 0.6667, 0.1667, 0.3646], ["N", 0.8333, 0.5, 0.3646], ["N", 0.0, 0.8333, 0.3646], ["N", 1.0, 0.3333, 0.3646], ["H", 0.3333, 1.0, 0.3428], ["H", 0.1667, 0.1667, 0.3428], ["H", 0.3333, 0.5, 0.3428], ["H", 0.5, 0.8333, 0.3428], ["H", 0.6667, 0.6667, 0.3428], ["H", 0.6667, 0.1667, 0.3428], ["H", 0.8333, 0.5, 0.3428], ["H", 0.0, 0.8333, 0.3428], ["H", 1.0, 0.3333, 0.3428], ["Ga", 0.0031, 0.501, 0.9994], ["Ga", 0.1671, 0.8335, 0.9987], ["Ga", 0.0025, 0.006, 0.9984], ["Ga", 0.1809, 0.3458, 0.9984], ["Ga", 0.3407, 0.6723, 0.9989], ["Ga", 0.3359, 0.1725, 0.9987], ["Ga", 0.5112, 0.507, 0.997], ["Ga", 0.668, 0.846, 0.0016], ["Ga", 0.4955, 0.0039, 0.9999], ["Ga", 0.6718, 0.3332, 0.9983], ["Ga", 0.8367, 0.6695, 0.0085], ["Ga", 0.8368, 0.1693, 0.0082], ["N", 0.1696, 0.6674, 0.0132], ["N", 0.3287, 0.0028, 0.014], ["N", 0.1685, 0.1721, 0.0129], ["N", 0.3468, 0.5093, 0.0135], ["N", 0.5, 0.8397, 0.0146], ["N", 0.5071, 0.3385, 0.0125], ["N", 0.6715, 0.6762, 0.0136], ["N", 0.8392, 0.0043, 0.0156], ["N", 0.6682, 0.1677, 0.0144], ["N", 0.8361, 0.5012, 0.014], ["N", 0.0028, 0.8389, 0.0138], ["N", 0.0066, 0.3365, 0.0137], ["Ga", 0.1679, 0.6674, 0.0549], ["Ga", 0.3324, 0.0007, 0.0553], ["Ga", 0.1673, 0.1677, 0.0547], ["Ga", 0.3357, 0.5017, 0.055], ["Ga", 0.4988, 0.8338, 0.0557], ["Ga", 0.5003, 0.3339, 0.0545], ["Ga", 0.6645, 0.6668, 0.0562], ["Ga", 0.8345, 0.9989, 0.057], ["Ga", 0.6646, 0.1662, 0.0564], ["Ga", 0.8334, 0.4975, 0.0563], ["Ga", 0.0031, 0.8365, 0.0562], ["Ga", 0.0036, 0.3356, 0.0562], ["N", 0.0, 0.5, 0.0693], ["N", 0.1667, 0.8333, 0.0693], ["N", 0.0, 0.0, 0.0693], ["N", 0.1667, 0.3333, 0.0693], ["N", 0.3333, 0.6667, 0.0693], ["N", 0.3333, 0.1667, 0.0693], ["N", 0.5, 0.5, 0.0693], ["N", 0.6667, 0.8333, 0.0693], ["N", 0.5, 0.0, 0.0693], ["N", 0.6667, 0.3333, 0.0693], ["N", 0.8333, 0.6667, 0.0693], ["N", 0.8333, 0.1667, 0.0693], ["Ga", 0.0, 0.5, 0.1112], ["Ga", 0.1667, 0.8333, 0.1112], ["Ga", 0.0, 0.0, 0.1112], ["Ga", 0.1667, 0.3333, 0.1112], ["Ga", 0.3333, 0.6667, 0.1112], ["Ga", 0.3333, 0.1667, 0.1112], ["Ga", 0.5, 0.5, 0.1112], ["Ga", 0.6667, 0.8333, 0.1112], ["Ga", 0.5, 0.0, 0.1112], ["Ga", 0.6667, 0.3333, 0.1112], ["Ga", 0.8333, 0.6667, 0.1112], ["Ga", 0.8333, 0.1667, 0.1112], ["N", 0.1667, 0.6667, 0.1249], ["N", 0.3333, 1.0, 0.1249], ["N", 0.1667, 0.1667, 0.1249], ["N", 0.3333, 0.5, 0.1249], ["N", 0.5, 0.8333, 0.1249], ["N", 0.5, 0.3333, 0.1249], ["N", 0.6667, 0.6667, 0.1249], ["N", 0.8333, 1.0, 0.1249], ["N", 0.6667, 0.1667, 0.1249], ["N", 0.8333, 0.5, 0.1249], ["N", 0.0, 0.8333, 0.1249], ["N", 1.0, 0.3333, 0.1249], ["Ga", 0.1667, 0.6667, 0.1668], ["Ga", 0.3333, 1.0, 0.1668], ["Ga", 0.1667, 0.1667, 0.1668], ["Ga", 0.3333, 0.5, 0.1668], ["Ga", 0.5, 0.8333, 0.1668], ["Ga", 0.5, 0.3333, 0.1668], ["Ga", 0.6667, 0.6667, 0.1668], ["Ga", 0.8333, 1.0, 0.1668], ["Ga", 0.6667, 0.1667, 0.1668], ["Ga", 0.8333, 0.5, 0.1668], ["Ga", 0.0, 0.8333, 0.1668], ["Ga", 1.0, 0.3333, 0.1668], ["N", 0.0, 0.5, 0.1805], ["N", 0.1667, 0.8333, 0.1805], ["N", 0.0, 0.0, 0.1805], ["N", 0.1667, 0.3333, 0.1805], ["N", 0.3333, 0.6667, 0.1805], ["N", 0.3333, 0.1667, 0.1805], ["N", 0.5, 0.5, 0.1805], ["N", 0.6667, 0.8333, 0.1805], ["N", 0.5, 0.0, 0.1805], ["N", 0.6667, 0.3333, 0.1805], ["N", 0.8333, 0.6667, 0.1805], ["N", 0.8333, 0.1667, 0.1805], ["Ga", 0.0, 0.5, 0.2224], ["Ga", 0.1667, 0.8333, 0.2224], ["Ga", 0.0, 0.0, 0.2224], ["Ga", 0.1667, 0.3333, 0.2224], ["Ga", 0.3333, 0.6667, 0.2224], ["Ga", 0.3333, 0.1667, 0.2224], ["Ga", 0.5, 0.5, 0.2224], ["Ga", 0.6667, 0.8333, 0.2224], ["Ga", 0.5, 0.0, 0.2224], ["Ga", 0.6667, 0.3333, 0.2224], ["Ga", 0.8333, 0.6667, 0.2224], ["Ga", 0.8333, 0.1667, 0.2224], ["N", 0.1667, 0.6667, 0.2361], ["N", 0.3333, 1.0, 0.2361], ["N", 0.1667, 0.1667, 0.2361], ["N", 0.3333, 0.5, 0.2361], ["N", 0.5, 0.8333, 0.2361], ["N", 0.5, 0.3333, 0.2361], ["N", 0.6667, 0.6667, 0.2361], ["N", 0.8333, 1.0, 0.2361], ["N", 0.6667, 0.1667, 0.2361], ["N", 0.8333, 0.5, 0.2361], ["N", 0.0, 0.8333, 0.2361], ["N", 1.0, 0.3333, 0.2361], ["H", 0.3333, 1.0, 0.258], ["H", 0.1667, 0.1667, 0.258], ["H", 0.3333, 0.5, 0.258], ["H", 0.5, 0.8333, 0.258], ["H", 0.6667, 0.6667, 0.258], ["H", 0.6667, 0.1667, 0.258], ["H", 0.8333, 0.5, 0.258], ["H", 0.0, 0.8333, 0.258], ["H", 1.0, 0.3333, 0.258], ["O", 0.3951, 0.6931, 0.7936], ["Y", 0.0994, 0.4142, 0.8743], ["Zn", 0.4722, 0.6244, 0.8312], ["O", 0.2013, 0.3773, 0.7674], ["Y", 0.6977, 0.8907, 0.8751], ["O", 0.0084, 0.5301, 0.9018], ["O", 0.3616, 0.3575, 0.9088], ["Y", 0.2743, 0.9815, 0.7701], ["O", 0.9981, 0.5308, 0.6423], ["O", 0.3301, 0.179, 0.6421], ["O", 0.0506, 0.9316, 0.6904], ["O", 0.7345, 0.7738, 0.6944], ["Y", 0.0403, 0.9608, 0.8665], ["O", 0.3574, 0.6881, 0.9595], ["Y", 0.8845, 0.1947, 0.8225], ["O", 0.8775, 0.0751, 0.7125], ["O", 0.0472, 0.768, 0.861], ["Y", 0.9943, 0.248, 0.743], ["Zn", 0.3782, 0.1096, 0.8312], ["O", 0.1638, 0.3504, 0.6413], ["O", 0.5107, 0.058, 0.7582], ["O", 0.2725, 0.5868, 0.8981], ["Y", 0.4882, 0.9062, 0.8143], ["Y", 0.2809, 0.7716, 0.8686], ["O", 0.6621, 0.6813, 0.8107], ["O", 0.3376, 0.542, 0.6895], ["Zn", 0.1667, 0.0164, 0.6531], ["Y", 0.4804, 0.8551, 0.7381], ["O", 0.5107, 0.5029, 0.6444], ["O", 0.1796, 0.2657, 0.7052], ["O", 0.6819, 0.8883, 0.9638], ["Y", 0.5296, 0.9005, 0.9335], ["Zn", 0.84, 0.4508, 0.7831], ["O", 0.6556, 0.9227, 0.7772], ["O", 0.0103, 0.2697, 0.9112], ["O", 0.8561, 0.5864, 0.7038], ["Y", 0.3392, 0.4512, 0.7299], ["O", 0.2665, 0.811, 0.7427], ["O", 0.1506, 0.6903, 0.6879], ["O", 0.0414, 0.5855, 0.778], ["O", 0.3422, 0.675, 0.6416], ["Y", 0.5442, 0.3396, 0.9322], ["O", 0.4899, 0.7781, 0.8517], ["O", 0.1346, 0.5931, 0.8407], ["O", 0.4588, 0.158, 0.9048], ["O", 0.0703, 0.9262, 0.8003], ["O", 0.6727, 0.8552, 0.6397], ["Y", 0.9855, 0.7158, 0.6658], ["Y", 0.8721, 0.5215, 0.8671], ["O", 0.4835, 0.0086, 0.6383], ["Y", 0.0598, 0.6292, 0.7303], ["O", 0.8608, 0.8696, 0.8967], ["O", 0.5903, 0.7468, 0.9137], ["Y", 0.58, 0.4287, 0.8107], ["Y", 0.535, 0.2552, 0.7357], ["Zn", 0.1684, 0.0908, 0.711], ["O", 0.1613, 0.0519, 0.9048], ["O", 0.9794, 0.124, 0.7848], ["Y", 0.8573, 0.9864, 0.666], ["Y", 0.1883, 0.5232, 0.7993], ["O", 0.336, 0.188, 0.9597], ["Y", 0.1236, 0.4848, 0.6715], ["Y", 0.8623, 0.9024, 0.7944], ["O", 0.6704, 0.0428, 0.8992], ["Y", 0.7058, 0.6163, 0.7302], ["O", 0.2793, 0.8657, 0.8076], ["Y", 0.7854, 0.805, 0.9382], ["Y", 0.3993, 0.5478, 0.9292], ["O", 0.982, 0.9986, 0.9596], ["Y", 0.3182, 0.3414, 0.6659], ["Y", 0.6549, 0.1358, 0.6649], ["O", 0.4733, 0.0147, 0.962], ["O", 0.824, 0.5314, 0.8203], ["Zn", 0.6855, 0.1186, 0.7765], ["O", 0.2194, 0.3809, 0.9606], ["O", 0.8384, 0.1553, 0.6437], ["O", 0.2288, 0.1433, 0.8473], ["O", 0.8016, 0.634, 0.6406], ["O", 0.5675, 0.5378, 0.9585], ["O", 0.3898, 0.4435, 0.8176], ["Y", 0.3366, 0.838, 0.6641], ["O", 0.6605, 0.1187, 0.8211], ["O", 0.308, 0.1397, 0.7375], ["Y", 0.2885, 0.0021, 0.9329], ["O", 0.8678, 0.9941, 0.841], ["O", 0.3919, 0.1979, 0.7943], ["O", 0.1722, 0.8535, 0.6391], ["O", 0.9985, 0.9865, 0.6366], ["O", 0.4229, 0.9904, 0.8538], ["O", 0.9955, 0.4794, 0.9611], ["Y", 0.8614, 0.3408, 0.9268], ["Y", 0.6714, 0.4502, 0.6695], ["O", 0.6429, 0.2635, 0.6979], ["O", 0.0582, 0.4417, 0.7189], ["Zn", 0.3592, 0.2339, 0.8791], ["O", 0.8595, 0.2867, 0.7764], ["O", 0.6961, 0.3234, 0.9602], ["O", 0.522, 0.6615, 0.7406], ["O", 0.863, 0.7978, 0.7536], ["O", 0.7214, 0.3951, 0.9013], ["O", 0.6718, 0.4402, 0.764], ["O", 0.1407, 0.8123, 0.9601], ["Y", 0.053, 0.7276, 0.8144], ["O", 0.5366, 0.306, 0.8496], ["Y", 0.616, 0.1788, 0.8708], ["Y", 0.1337, 0.1953, 0.9328], ["Y", 0.2062, 0.2315, 0.805], ["O", 0.6688, 0.3094, 0.6394], ["O", 0.1073, 0.3348, 0.8299], ["Zn", 0.8706, 0.9104, 0.7233], ["Zn", 0.5671, 0.7067, 0.7793], ["Y", 0.1626, 0.6486, 0.9354], ["O", 0.8657, 0.3186, 0.8604], ["Y", 0.5389, 0.696, 0.6692], ["O", 0.5145, 0.4273, 0.7079], ["O", 0.32, 0.8433, 0.9125], ["O", 0.5202, 0.8983, 0.6926]]}, "structure_after_r2scan": {"lattice_angstrom": [[9.567, 5.524, 0.0], [-9.567, 5.524, 0.0], [0.0, 0.0, 46.703]], "sites_fractional": [["Ga", 0.9957, 0.4998, 0.6024], ["Ga", 0.1646, 0.8311, 0.5982], ["Ga", 0.9971, 0.9961, 0.5975], ["Ga", 0.1629, 0.3318, 0.601], ["Ga", 0.3323, 0.664, 0.6015], ["Ga", 0.3339, 0.1661, 0.6007], ["Ga", 0.5008, 0.4981, 0.603], ["Ga", 0.6658, 0.8344, 0.6012], ["Ga", 0.4978, 0.9982, 0.5999], ["Ga", 0.6682, 0.3262, 0.6007], ["Ga", 0.8243, 0.6581, 0.6012], ["Ga", 0.8351, 0.1622, 0.6035], ["N", 0.166, 0.6635, 0.5872], ["N", 0.3318, 0.0002, 0.5863], ["N", 0.167, 0.1669, 0.5868], ["N", 0.3343, 0.4979, 0.5881], ["N", 0.4975, 0.8306, 0.5871], ["N", 0.5018, 0.3327, 0.5881], ["N", 0.6621, 0.6649, 0.5877], ["N", 0.8311, 0.9986, 0.5864], ["N", 0.6686, 0.161, 0.5871], ["N", 0.83, 0.4957, 0.5868], ["N", 0.9938, 0.8248, 0.5863], ["N", 0.9963, 0.3322, 0.5882], ["Ga", 0.1666, 0.6654, 0.5454], ["Ga", 0.3336, 0.0006, 0.5449], ["Ga", 0.1674, 0.1676, 0.5452], ["Ga", 0.334, 0.5, 0.546], ["Ga", 0.4997, 0.8328, 0.5455], ["Ga", 0.5007, 0.3339, 0.5459], ["Ga", 0.6659, 0.6664, 0.5458], ["Ga", 0.8321, 0.0004, 0.5451], ["Ga", 0.6678, 0.166, 0.5456], ["Ga", 0.8333, 0.4996, 0.5455], ["Ga", 0.9985, 0.8313, 0.5448], ["Ga", 0.9987, 0.333, 0.5461], ["N", 0.0, 0.5, 0.5315], ["N", 0.1667, 0.8333, 0.5315], ["N", 0.0, 0.0, 0.5315], ["N", 0.1667, 0.3333, 0.5315], ["N", 0.3333, 0.6667, 0.5315], ["N", 0.3333, 0.1667, 0.5315], ["N", 0.5, 0.5, 0.5315], ["N", 0.6667, 0.8333, 0.5315], ["N", 0.5, 0.0, 0.5315], ["N", 0.6667, 0.3333, 0.5315], ["N", 0.8333, 0.6667, 0.5315], ["N", 0.8333, 0.1667, 0.5315], ["Ga", 0.0, 0.5, 0.4895], ["Ga", 0.1667, 0.8333, 0.4895], ["Ga", 0.0, 0.0, 0.4895], ["Ga", 0.1667, 0.3333, 0.4895], ["Ga", 0.3333, 0.6667, 0.4895], ["Ga", 0.3333, 0.1667, 0.4895], ["Ga", 0.5, 0.5, 0.4895], ["Ga", 0.6667, 0.8333, 0.4895], ["Ga", 0.5, 0.0, 0.4895], ["Ga", 0.6667, 0.3333, 0.4895], ["Ga", 0.8333, 0.6667, 0.4895], ["Ga", 0.8333, 0.1667, 0.4895], ["N", 0.1667, 0.6667, 0.4758], ["N", 0.3333, 1.0, 0.4758], ["N", 0.1667, 0.1667, 0.4758], ["N", 0.3333, 0.5, 0.4758], ["N", 0.5, 0.8333, 0.4758], ["N", 0.5, 0.3333, 0.4758], ["N", 0.6667, 0.6667, 0.4758], ["N", 0.8333, 1.0, 0.4758], ["N", 0.6667, 0.1667, 0.4758], ["N", 0.8333, 0.5, 0.4758], ["N", 0.0, 0.8333, 0.4758], ["N", 1.0, 0.3333, 0.4758], ["Ga", 0.1667, 0.6667, 0.4339], ["Ga", 0.3333, 1.0, 0.4339], ["Ga", 0.1667, 0.1667, 0.4339], ["Ga", 0.3333, 0.5, 0.4339], ["Ga", 0.5, 0.8333, 0.4339], ["Ga", 0.5, 0.3333, 0.4339], ["Ga", 0.6667, 0.6667, 0.4339], ["Ga", 0.8333, 1.0, 0.4339], ["Ga", 0.6667, 0.1667, 0.4339], ["Ga", 0.8333, 0.5, 0.4339], ["Ga", 0.0, 0.8333, 0.4339], ["Ga", 1.0, 0.3333, 0.4339], ["N", 0.0, 0.5, 0.4202], ["N", 0.1667, 0.8333, 0.4202], ["N", 0.0, 0.0, 0.4202], ["N", 0.1667, 0.3333, 0.4202], ["N", 0.3333, 0.6667, 0.4202], ["N", 0.3333, 0.1667, 0.4202], ["N", 0.5, 0.5, 0.4202], ["N", 0.6667, 0.8333, 0.4202], ["N", 0.5, 0.0, 0.4202], ["N", 0.6667, 0.3333, 0.4202], ["N", 0.8333, 0.6667, 0.4202], ["N", 0.8333, 0.1667, 0.4202], ["Ga", 0.0, 0.5, 0.3783], ["Ga", 0.1667, 0.8333, 0.3783], ["Ga", 0.0, 0.0, 0.3783], ["Ga", 0.1667, 0.3333, 0.3783], ["Ga", 0.3333, 0.6667, 0.3783], ["Ga", 0.3333, 0.1667, 0.3783], ["Ga", 0.5, 0.5, 0.3783], ["Ga", 0.6667, 0.8333, 0.3783], ["Ga", 0.5, 0.0, 0.3783], ["Ga", 0.6667, 0.3333, 0.3783], ["Ga", 0.8333, 0.6667, 0.3783], ["Ga", 0.8333, 0.1667, 0.3783], ["N", 0.1667, 0.6667, 0.3646], ["N", 0.3333, 1.0, 0.3646], ["N", 0.1667, 0.1667, 0.3646], ["N", 0.3333, 0.5, 0.3646], ["N", 0.5, 0.8333, 0.3646], ["N", 0.5, 0.3333, 0.3646], ["N", 0.6667, 0.6667, 0.3646], ["N", 0.8333, 1.0, 0.3646], ["N", 0.6667, 0.1667, 0.3646], ["N", 0.8333, 0.5, 0.3646], ["N", 0.0, 0.8333, 0.3646], ["N", 1.0, 0.3333, 0.3646], ["H", 0.3333, 1.0, 0.3428], ["H", 0.1667, 0.1667, 0.3428], ["H", 0.3333, 0.5, 0.3428], ["H", 0.5, 0.8333, 0.3428], ["H", 0.6667, 0.6667, 0.3428], ["H", 0.6667, 0.1667, 0.3428], ["H", 0.8333, 0.5, 0.3428], ["H", 0.0, 0.8333, 0.3428], ["H", 1.0, 0.3333, 0.3428], ["Ga", 0.0006, 0.4988, 0.9992], ["Ga", 0.1649, 0.8307, 0.9987], ["Ga", 0.9998, 0.0028, 0.998], ["Ga", 0.1782, 0.3432, 0.9981], ["Ga", 0.3385, 0.6703, 0.9985], ["Ga", 0.333, 0.1701, 0.9983], ["Ga", 0.5103, 0.5058, 0.9965], ["Ga", 0.6659, 0.8453, 0.0009], ["Ga", 0.4936, 0.0025, 0.9992], ["Ga", 0.6698, 0.332, 0.9979], ["Ga", 0.8359, 0.6685, 0.0081], ["Ga", 0.8354, 0.1682, 0.0077], ["N", 0.1679, 0.665, 0.0131], ["N", 0.3274, 0.0013, 0.0137], ["N", 0.1661, 0.1699, 0.0127], ["N", 0.3453, 0.5073, 0.013], ["N", 0.4979, 0.8382, 0.0142], ["N", 0.5049, 0.337, 0.0121], ["N", 0.6702, 0.6752, 0.0131], ["N", 0.8369, 0.0026, 0.0152], ["N", 0.6663, 0.1664, 0.014], ["N", 0.8342, 0.4997, 0.0138], ["N", 0.0019, 0.8376, 0.0139], ["N", 0.0054, 0.3353, 0.0137], ["Ga", 0.1678, 0.6671, 0.0548], ["Ga", 0.3322, 0.0005, 0.055], ["Ga", 0.167, 0.1675, 0.0545], ["Ga", 0.3354, 0.5014, 0.0546], ["Ga", 0.4984, 0.8337, 0.0554], ["Ga", 0.5, 0.3338, 0.0543], ["Ga", 0.6642, 0.6669, 0.0559], ["Ga", 0.8343, 0.9988, 0.0566], ["Ga", 0.6642, 0.166, 0.0561], ["Ga", 0.8333, 0.4976, 0.0561], ["Ga", 0.0031, 0.8365, 0.0561], ["Ga", 0.0034, 0.3353, 0.056], ["N", 0.0, 0.5, 0.0693], ["N", 0.1667, 0.8333, 0.0693], ["N", 0.0, 0.0, 0.0693], ["N", 0.1667, 0.3333, 0.0693], ["N", 0.3333, 0.6667, 0.0693], ["N", 0.3333, 0.1667, 0.0693], ["N", 0.5, 0.5, 0.0693], ["N", 0.6667, 0.8333, 0.0693], ["N", 0.5, 0.0, 0.0693], ["N", 0.6667, 0.3333, 0.0693], ["N", 0.8333, 0.6667, 0.0693], ["N", 0.8333, 0.1667, 0.0693], ["Ga", 0.0, 0.5, 0.1112], ["Ga", 0.1667, 0.8333, 0.1112], ["Ga", 0.0, 0.0, 0.1112], ["Ga", 0.1667, 0.3333, 0.1112], ["Ga", 0.3333, 0.6667, 0.1112], ["Ga", 0.3333, 0.1667, 0.1112], ["Ga", 0.5, 0.5, 0.1112], ["Ga", 0.6667, 0.8333, 0.1112], ["Ga", 0.5, 0.0, 0.1112], ["Ga", 0.6667, 0.3333, 0.1112], ["Ga", 0.8333, 0.6667, 0.1112], ["Ga", 0.8333, 0.1667, 0.1112], ["N", 0.1667, 0.6667, 0.1249], ["N", 0.3333, 1.0, 0.1249], ["N", 0.1667, 0.1667, 0.1249], ["N", 0.3333, 0.5, 0.1249], ["N", 0.5, 0.8333, 0.1249], ["N", 0.5, 0.3333, 0.1249], ["N", 0.6667, 0.6667, 0.1249], ["N", 0.8333, 1.0, 0.1249], ["N", 0.6667, 0.1667, 0.1249], ["N", 0.8333, 0.5, 0.1249], ["N", 0.0, 0.8333, 0.1249], ["N", 1.0, 0.3333, 0.1249], ["Ga", 0.1667, 0.6667, 0.1668], ["Ga", 0.3333, 1.0, 0.1668], ["Ga", 0.1667, 0.1667, 0.1668], ["Ga", 0.3333, 0.5, 0.1668], ["Ga", 0.5, 0.8333, 0.1668], ["Ga", 0.5, 0.3333, 0.1668], ["Ga", 0.6667, 0.6667, 0.1668], ["Ga", 0.8333, 1.0, 0.1668], ["Ga", 0.6667, 0.1667, 0.1668], ["Ga", 0.8333, 0.5, 0.1668], ["Ga", 0.0, 0.8333, 0.1668], ["Ga", 1.0, 0.3333, 0.1668], ["N", 0.0, 0.5, 0.1805], ["N", 0.1667, 0.8333, 0.1805], ["N", 0.0, 0.0, 0.1805], ["N", 0.1667, 0.3333, 0.1805], ["N", 0.3333, 0.6667, 0.1805], ["N", 0.3333, 0.1667, 0.1805], ["N", 0.5, 0.5, 0.1805], ["N", 0.6667, 0.8333, 0.1805], ["N", 0.5, 0.0, 0.1805], ["N", 0.6667, 0.3333, 0.1805], ["N", 0.8333, 0.6667, 0.1805], ["N", 0.8333, 0.1667, 0.1805], ["Ga", 0.0, 0.5, 0.2224], ["Ga", 0.1667, 0.8333, 0.2224], ["Ga", 0.0, 0.0, 0.2224], ["Ga", 0.1667, 0.3333, 0.2224], ["Ga", 0.3333, 0.6667, 0.2224], ["Ga", 0.3333, 0.1667, 0.2224], ["Ga", 0.5, 0.5, 0.2224], ["Ga", 0.6667, 0.8333, 0.2224], ["Ga", 0.5, 0.0, 0.2224], ["Ga", 0.6667, 0.3333, 0.2224], ["Ga", 0.8333, 0.6667, 0.2224], ["Ga", 0.8333, 0.1667, 0.2224], ["N", 0.1667, 0.6667, 0.2361], ["N", 0.3333, 1.0, 0.2361], ["N", 0.1667, 0.1667, 0.2361], ["N", 0.3333, 0.5, 0.2361], ["N", 0.5, 0.8333, 0.2361], ["N", 0.5, 0.3333, 0.2361], ["N", 0.6667, 0.6667, 0.2361], ["N", 0.8333, 1.0, 0.2361], ["N", 0.6667, 0.1667, 0.2361], ["N", 0.8333, 0.5, 0.2361], ["N", 0.0, 0.8333, 0.2361], ["N", 1.0, 0.3333, 0.2361], ["H", 0.3333, 1.0, 0.258], ["H", 0.1667, 0.1667, 0.258], ["H", 0.3333, 0.5, 0.258], ["H", 0.5, 0.8333, 0.258], ["H", 0.6667, 0.6667, 0.258], ["H", 0.6667, 0.1667, 0.258], ["H", 0.8333, 0.5, 0.258], ["H", 0.0, 0.8333, 0.258], ["H", 1.0, 0.3333, 0.258], ["O", 0.3814, 0.6955, 0.7876], ["Y", 0.0851, 0.403, 0.8735], ["Zn", 0.4645, 0.6118, 0.8312], ["O", 0.1833, 0.3619, 0.7663], ["Y", 0.6822, 0.8739, 0.874], ["O", 0.9972, 0.5224, 0.9012], ["O", 0.3507, 0.3461, 0.9081], ["Y", 0.2522, 0.9701, 0.769], ["O", 0.996, 0.5232, 0.6413], ["O", 0.3261, 0.1692, 0.641], ["O", 0.0457, 0.917, 0.6874], ["O", 0.7138, 0.7635, 0.6958], ["Y", 0.0239, 0.9455, 0.867], ["O", 0.3503, 0.6809, 0.959], ["Y", 0.8727, 0.1825, 0.8214], ["O", 0.835, 0.0665, 0.7104], ["O", 0.0299, 0.7535, 0.8596], ["Y", 0.9762, 0.2323, 0.741], ["Zn", 0.3549, 0.0881, 0.8305], ["O", 0.1623, 0.3435, 0.6403], ["O", 0.4867, 0.0333, 0.7583], ["O", 0.2595, 0.5746, 0.8979], ["Y", 0.4682, 0.8931, 0.8134], ["Y", 0.2672, 0.7593, 0.8684], ["O", 0.6477, 0.6722, 0.8111], ["O", 0.3217, 0.5152, 0.6899], ["Zn", 0.1621, 0.0068, 0.6524], ["Y", 0.4389, 0.8206, 0.7396], ["O", 0.5006, 0.4898, 0.6442], ["O", 0.1524, 0.2401, 0.7046], ["O", 0.6737, 0.8843, 0.9629], ["Y", 0.5178, 0.8907, 0.9325], ["Zn", 0.8244, 0.4313, 0.7833], ["O", 0.6515, 0.9066, 0.7689], ["O", 0.9981, 0.2601, 0.911], ["O", 0.844, 0.5737, 0.7027], ["Y", 0.3265, 0.419, 0.7297], ["O", 0.2327, 0.7971, 0.7426], ["O", 0.1414, 0.6737, 0.6882], ["O", 0.0266, 0.5643, 0.7777], ["O", 0.3351, 0.668, 0.6416], ["Y", 0.5334, 0.3288, 0.9316], ["O", 0.4725, 0.7626, 0.8503], ["O", 0.1267, 0.5834, 0.8396], ["O", 0.448, 0.1463, 0.9045], ["O", 0.0504, 0.9016, 0.7965], ["O", 0.6683, 0.8406, 0.6406], ["Y", 0.9804, 0.7021, 0.665], ["Y", 0.8576, 0.5108, 0.8665], ["O", 0.4859, 0.9963, 0.6391], ["Y", 0.036, 0.6065, 0.7293], ["O", 0.8427, 0.8477, 0.8962], ["O", 0.5756, 0.7348, 0.9131], ["Y", 0.5646, 0.4126, 0.8097], ["Y", 0.525, 0.2397, 0.7354], ["Zn", 0.1467, 0.0662, 0.7113], ["O", 0.1489, 0.0411, 0.9047], ["O", 0.9664, 0.1106, 0.7852], ["Y", 0.8531, 0.9652, 0.668], ["Y", 0.1818, 0.5114, 0.7981], ["O", 0.3282, 0.1814, 0.9593], ["Y", 0.1129, 0.4688, 0.6711], ["Y", 0.8483, 0.8881, 0.7943], ["O", 0.6542, 0.0257, 0.8973], ["Y", 0.6951, 0.6062, 0.729], ["O", 0.264, 0.8619, 0.8078], ["Y", 0.7681, 0.7902, 0.9381], ["Y", 0.3869, 0.5361, 0.9288], ["O", 0.9743, 0.9896, 0.9593], ["Y", 0.3077, 0.3251, 0.6658], ["Y", 0.6584, 0.1243, 0.6661], ["O", 0.4673, 0.009, 0.9613], ["O", 0.8068, 0.5147, 0.8199], ["Zn", 0.6689, 0.0958, 0.774], ["O", 0.2109, 0.373, 0.96], ["O", 0.8367, 0.1422, 0.6435], ["O", 0.2103, 0.1266, 0.8466], ["O", 0.7949, 0.6235, 0.6403], ["O", 0.5639, 0.535, 0.9577], ["O", 0.3762, 0.4391, 0.8137], ["Y", 0.3274, 0.83, 0.6645], ["O", 0.6485, 0.0957, 0.8193], ["O", 0.2958, 0.1369, 0.7368], ["Y", 0.2779, 0.993, 0.933], ["O", 0.8549, 0.9806, 0.8411], ["O", 0.3762, 0.1865, 0.7939], ["O", 0.1663, 0.8427, 0.6381], ["O", 0.995, 0.9833, 0.6361], ["O", 0.4107, 0.9766, 0.8534], ["O", 0.9878, 0.472, 0.961], ["Y", 0.8523, 0.3351, 0.9266], ["Y", 0.6613, 0.4359, 0.6689], ["O", 0.631, 0.2479, 0.6978], ["O", 0.0306, 0.4189, 0.7169], ["Zn", 0.3463, 0.2208, 0.8782], ["O", 0.8397, 0.2669, 0.7748], ["O", 0.6885, 0.3195, 0.9598], ["O", 0.5007, 0.6321, 0.7401], ["O", 0.8235, 0.7898, 0.7532], ["O", 0.7089, 0.3821, 0.9006], ["O", 0.6572, 0.4255, 0.7638], ["O", 0.1352, 0.8039, 0.9603], ["Y", 0.0401, 0.7108, 0.8133], ["O", 0.5179, 0.29, 0.8488], ["Y", 0.6034, 0.1665, 0.8701], ["Y", 0.1223, 0.1857, 0.9326], ["Y", 0.1907, 0.2198, 0.8041], ["O", 0.6699, 0.2981, 0.6396], ["O", 0.096, 0.3244, 0.8294], ["Zn", 0.7606, 0.8955, 0.7304], ["Zn", 0.5517, 0.6874, 0.7784], ["Y", 0.1535, 0.6389, 0.9352], ["O", 0.8525, 0.3084, 0.8593], ["Y", 0.521, 0.6836, 0.6701], ["O", 0.505, 0.4084, 0.707], ["O", 0.3072, 0.8333, 0.9121], ["O", 0.4946, 0.8633, 0.6944]]}, "definitions": "The barrier for holes is the channel's valence edge less the insulator's, and that for electrons is the insulator's conduction edge less the channel's. By our own rule, the glass's valence edge passes over one filled level for every 20 anions, which in oxides usually puts it 0.2 to 0.7 eV under the highest, and with nitrogen can put it further. Its conduction edge passes over up to as many empty levels that are spread over fewer than ten atoms.", "run_times": ["r²SCAN and HSE06 on the channel's crystal (4 atoms): 11 s on 16 vCPUs (Intel Xeon).", "melt, quench and vibrations of the glass with PET-MAD, 6 runs (108 atoms): 1,676 to 2,705 s each on 4 vCPUs (AMD EPYC).", "r²SCAN relaxation of the glass in the DFT code, 6 runs (108 atoms): 111 to 340 s each on 16 vCPUs (Intel Xeon).", "levels of the glass in the DFT code, once with HSE06 and twice with dielectric-dependent PBE0, 6 runs (108 atoms): 413 to 805 s each on 16 vCPUs (Intel Xeon).", "melt and quench of the insulator on the channel with PET-MAD, 10 runs (285 atoms): 758 to 1,518 s each on 16 vCPUs (AMD EPYC, Intel Xeon).", "r²SCAN relaxation of the stack in the DFT code, 10 runs (375 atoms): 410 to 1,072 s each on 16 vCPUs (Intel Xeon)."]}